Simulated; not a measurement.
{"formula": "PbMn3Br8", "space_group": "R-3m", "property": "magnetic ground state among collinear orders", "method": {"name": "r²SCAN+U+rVV10 (U = 1.7 eV on Mn)", "program": "dft", "known_error": "On oxides and halides with a U in our tests, it told rightly whether a magnet has a net moment or is an antiferromagnet in 158 of 184, missed measured ordered moments by 0.3 μB on average, and gave an order to 10 of 11 that really have none. Its competing phases and elements may have used any of our builds. Put on one zero, their energies agreed within 0.13 meV per atom in nine of ten, but about one magnetic run in fifty ended in another state."}, "notes": ["The moments are spins alone, and a site's is that within a sphere whose radius is about 0.4 of its atom's shortest bond.", "A label such as Br2 counts that element's sites, in the structure's order.", "The values with spin–orbit coupling rest on a further run, with no atom moved and the spins started along c. All the others leave it out.", "In our tests on five chlorides and bromides, the gap in r²SCAN with a U was up to 1.5 eV too narrow.", "With spin–orbit coupling a gap in r²SCAN+U+rVV10 is usually too narrow, so it needn't be nearer the real one than the gap without."], "caution": "Some of these results are doubtful; see the notes after them.", "structure": {"cell": {"a": 8.039, "c": 18.783}, "sites": [["Pb", "3a", 0, 0, 0], ["Mn", "9e", 0.5, 0, 0], ["Br", "6c", 0, 0, 0.2535], ["Br", "18h", 0.1521, 0.8479, 0.5841]], "relaxed_in": "r²SCAN+U+rVV10 (U = 1.7 eV on Mn)", "starting_structure": "a calculated one from the Alexandria database"}, "values": {"magnetic_order": "antiferromagnetic", "kind_of_order_is_decided_in_this_method": true, "net_moment_μB_per_formula_unit": 0.0, "site_moments_μB": {"Mn": [4.58, -4.58], "Br2": [0.04, -0.04], "Br1": [0.06, -0.06]}, "with_spin_orbit": {"sizes_of_spin_moments_μB": {"Mn": 4.58}}, "without_it_on_the_same_k_points": {"sizes_of_spin_moments_μB": {"Mn": 4.58}}, "list_of_orders": [{"order": "the ground state's order (spins opposed in none of the Mn–Mn pairs at 4.02 Å, all at 6.68 Å and none at 6.96 Å)", "energy_meV_per_magnetic_atom": -0.8}, {"order": "parallel spins", "energy_meV_per_magnetic_atom": 0}, {"order": "spins opposed in 2/3 of the Mn–Mn pairs at 4.02 Å, 1/3 at 6.68 Å and 1/3 at 6.96 Å", "energy_meV_per_magnetic_atom": 1.1}, {"order": "spins opposed in 2/3 of the Mn–Mn pairs at 4.02 Å, 2/3 at 6.68 Å and 1/3 at 6.96 Å", "energy_meV_per_magnetic_atom": 1.3}]}, "ground_state": {"method": "r²SCAN+U+rVV10", "program": "dft", "energy_above_hull_meV_per_atom": 38}, "notes_on_the_results": {"notes": ["By their coarse meshes of k-points, the list's energies can be several meV off.", "The crystal's relaxation began in space group C2/m with 12 atoms in the primitive cell, and ended within 0.03 Å of the higher symmetry of space group R-3m.", "Spins are parallel out to 4.02 Å, and opposed in all of the Mn–Mn pairs at 6.68 Å and in none at 6.96 Å. The spins form alternating (001) layers, 6.3 Å apart.", "This is the lowest state found from 11 collinear starts. The list's distances and energies, per Mn, are from rougher runs with fewer k-points, on the structure relaxed from parallel spins. With the two compared states relaxed and with the full k-points, this state lies 0.8 meV per Mn below parallel spins. The list leaves out further states, from +1.4 up."]}}